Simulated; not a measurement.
{"formula": "YGaS3", "space_group": "Ama2", "property": "point defect", "of": {"defect": "Ga on S's site", "site": ["S", "4b", 0.25, 0.0713, 0.7063]}, "method": {"name": "DD-RSH-CAM supercell at one k-point, with the atoms held where r²SCAN+rVV10 left them after a search in PBEsol, and corrected for its size", "program": "VASP 6.6.1, with our DFT code for the band gap and the permittivities, and pydefect 0.10.1 for the correction"}, "notes": ["Charges from +3 to −3 were calculated, in a supercell of 50 atoms whose images lie 10.0 Å apart. There, at one mean-value k-point, away from Γ, VASP relaxed 24 defect structures with PBEsol, and then, with r²SCAN+rVV10, the best at each charge that the defect held. A relaxation stops, often at its first step in the second functional, once it is predicted to gain under 4 meV more in the first or 8 meV in the second, and that gain is counted. One that runs out of steps may have up to 50 meV left. The size correction (after Kumagai and Oba) uses a static permittivity of 5.8 to 11.4 by axis. Of three sites it is on the one that is lowest at a charge of −3, by 1.68 and 2.29 eV in PBEsol. Its other charges were started only there, and on another site its levels may differ.", "The remaining notes are on the crystal's structure and ground state.", "The gap in r²SCAN+rVV10 is typically 20 to 30% too narrow, by our tests."], "caution": "Some of these results are doubtful; see the notes after them.", "values": {"host_band_gap_eV": 3.56, "stable_charges": [3, 1, -1, -2], "further_charges_may_be_stable": true, "transition_levels": [{"charges": "+3/+1", "above_valence_band_eV": 1.81, "below_conduction_band_eV": 1.74}, {"charges": "+1/-1", "above_valence_band_eV": 2.64, "below_conduction_band_eV": 0.91}, {"charges": "-1/-2", "above_valence_band_eV": 3.19, "below_conduction_band_eV": 0.37}]}, "structure": {"cell": {"a": 3.861, "b": 20.722, "c": 6.328}, "sites": [["Y", "4b", 0.25, 0.1698, 0], ["Ga", "4b", 0.25, 0.3834, 0.0646], ["S", "4b", 0.25, 0.0713, 0.7063], ["S", "4b", 0.25, 0.2822, 0.2301], ["S", "4b", 0.25, 0.39, 0.7133]], "relaxed_in": "r²SCAN+rVV10", "starting_structure": "a calculated one from the Alexandria database"}, "ground_state": {"method": "r²SCAN+rVV10", "program": "our DFT code", "energy_above_hull_meV_per_atom": 63, "magnetic_order": "none"}, "notes_on_the_results": {"notes": ["VASP then ran DD-RSH-CAM on eight of the defect's structures and on the perfect cell, with the atoms held. Those are the states that were stable in r²SCAN or might become so, and the hybrid hasn't tested any other charge. The valence-band top is the perfect cell's highest level, moved by r²SCAN's step from its k-point to the true top, and the gap of 3.6 eV is DD-RSH-CAM's by our DFT code. DD-RSH-CAM's share of exact exchange falls from 100% at short range to 20% at long range, which is the inverse of the crystal's electronic permittivity, and is half way between at 0.4 Å.", "As the Fermi level rises through the gap, the defect's charge goes from +3 to +1, then −1, then −2. (+3/+1) lies 1.81 eV above the valence-band top and 1.74 eV below the conduction-band bottom. It takes more than one electron at once (negative U), and there the charge +2 lies 0.43 eV higher. (+1/−1) lies 2.64 eV above the valence-band top and 0.91 eV below the conduction-band bottom. It takes more than one electron at once, but there the charge 0 lies 0.04 eV higher, so near that a negative U isn't shown. (−1/−2) lies 3.19 eV above the valence-band top and 0.37 eV below the conduction-band bottom.", "Counting from the valence-band top, the study from r²SCAN+rVV10's energies, in HSE06's gap of 2.8 eV, has (+3/+1) at 1.24 eV; (+1/0) at 1.98 eV; (0/−1) at 2.18 eV; (−1/−2) at 2.51 eV. That puts (+3/+1) 1.61 eV, (+1/0) 0.86 eV, (0/−1) 0.67 eV and (−1/−2) 0.34 eV below HSE06's conduction-band bottom. That study's energy at a charge of 0 isn't plain r²SCAN's, whose self-interaction tends to spread a carrier. The trapped electron's energy is taken from its orbital, as calculated in the same structure without that carrier. Not all of that study's levels are settled.", "At a charge of −2, with one unpaired electron and 44% of the atoms' spin on one Ga, it has 3 Ga at 2.40 to 2.45 Å and 1 Y at 3.00 Å, where S had 2 Ga at 2.33 Å and 1 Y at 2.76 Å, and lies 0.4 Å off the site, and one Ga atom has moved 1.3 Å towards the defect's site. At a charge of −1, it has 2 S at 2.84 to 2.95 Å, 2 Ga at 2.86 to 2.91 Å and 1 Y at 2.98 Å, where S had 2 Ga at 2.33 Å and 1 Y at 2.76 Å, and lies 1.2 Å off the site. At a charge of +1, it has 2 Ga at 2.45 to 2.56 Å and 1 S at 2.51 Å, where S had 2 Ga at 2.33 Å and 1 Y at 2.76 Å (of which 1 Y is now 3.76 Å away), and lies 0.8 Å off the site. At a charge of +3, it has 4 S at 2.69 to 3.22 Å, where S had 2 Ga at 2.33 Å and 1 Y at 2.76 Å (of which 1 Y is now 3.73 Å away and 2 Ga are now 4.66 to 4.77 Å away), and lies 2.3 Å off the site, and 2 Ga atoms have moved 0.7 Å away from the defect's site.", "With self-interaction taken out, the study in r²SCAN traps an electron 0.86 eV from the conduction-band bottom, at a charge of 0. Methods can differ by half an eV or more on such a carrier, even on one structure.", "No charge more positive than +3 was calculated, though it may reach one, so a level may be missing. At a charge of +3 it has moved so far that it is really an interstitial beside a vacancy. Only the nearest neighbours are listed, so longer bonds may be left out."], "on_the_method": {"known_error": "This sort of defect wasn't checked systematically, but donors' levels deeper than 0.1 eV were 0.4 eV from measured ones on average, and anion vacancies' 0.2 eV."}}, "run_times": {"this_property": ["Our DFT code, r²SCAN DFPT permittivity and Born charges with their ground state (10 atoms, 60 k-points, further k-points of its own for the field's response): 20 s on 16 vCPUs (AMD EPYC).", "Our DFT code, RPA@r²SCAN dielectric matrix at one q-point with its ground state (10 atoms, 6 k-points, 1,056 empty bands, 150 eV screening cutoff): 61 s on 16 vCPUs (Intel Xeon).", "Our DFT code, DD-RSH-CAM single point (10 atoms, 36 k-points): 45 s on 16 vCPUs (Intel Xeon).", "Our DFT code, DD-RSH-CAM's screened stand-in single point with band energies (10 atoms, 36 k-points, bands at 1 k-point): 53 s on 16 vCPUs (Intel Xeon).", "Our DFT code, r²SCAN single point, 2 runs (10 atoms): 8 s (36 k-points) and 15 s (144 k-points) on 4 vCPUs (AMD EPYC).", "Our DFT code, r²SCAN single point with band energies, 2 runs (10 atoms, 36 k-points): 12 s (bands at 9 k-points) and 25 s (bands at 61 k-points) on 4 vCPUs (AMD EPYC).", "Our DFT code, HSE06 single point with band energies (10 atoms, 36 k-points, bands at 1 k-point): 29 s on 16 vCPUs (AMD EPYC).", "Our DFT code, r²SCAN single point with band energies (10 atoms, 72 k-points, bands at 4 k-points): 17 s on 4 vCPUs (Intel Xeon).", "Our DFT code, r²SCAN DFPT Γ-point phonons, permittivity and Born charges with their ground state (10 atoms, 60 k-points, further k-points of its own for the field's response): 22 s on 16 vCPUs (AMD EPYC).", "pydefect, finite-size charge corrections, 36 runs: 2 to 3 s each on 4 vCPUs (AMD EPYC), summing to 80 s.", "Its runs, timed or not, include those on the perfect crystal, and the semilocal search for the defect's structures."]}}